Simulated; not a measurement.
{"formula": "Ca3SeO6", "space_group": "R-3", "property": "orbital make-up of the electronic states", "method": {"name": "r²SCAN, with Löwdin's projections of the states", "program": "our DFT code", "known_error": "In our tests on 61 crystals, our DFT code and VASP agreed within 0.05 eV on a centre and 1 point on a share nine times in ten, but another choice of orbitals often changes a share by 10 to 60% of itself, and typically moves a centre by 0.1 eV, or by 0.3 for an early metal's d and 0.7 for a metal's p."}, "notes": ["Our DFT code projects the states on free atoms' orbitals, made orthogonal by Löwdin's method, and our own script averages over energy, so counts and shares are approximate.", "A shell's centre is the mean energy of the middle 80% of its filled states, over all its element's atoms, and its marks are the means around their 10% and 90% points. Its count includes its share of the bonds, so a formally empty shell has one too.", "What a shell has below the lowest energy that is counted, as in the 2s bands of N, O and F, is left out, so its count can be short.", "Energies are from the valence-band top, and states are counted down to −12 eV. A shell may have gaps between its marks, so its centre is a mean and needn't be a level. Weight in a distant band can pull a mark far out, and the centre too.", "The shares of the highest filled and the lowest empty state are means over any states that are degenerate with them. Those within 0.3 eV can differ, since a flatter band nearby can outweigh that state.", "The empty d shell of Ca is projected on for the shares, and not for the counts.", "The d shell of Ca is wide enough to take in part of the neighbours' states, so its weight in the filled states can be too high.", "These states are calculated without spin–orbit coupling, which would split Se 4p.", "The remaining notes are on the crystal's structure and ground state.", "The gap in r²SCAN is typically 20 to 30% too narrow, by our tests."], "caution": "Some of these results are doubtful; see the notes after them.", "values": {"filled_shells": {"Se 4p": {"electrons_per_atom": 1.4, "centre_eV": -5.75, "lower_mark_eV": -5.9, "upper_mark_eV": -5.6}, "O 2p": {"electrons_per_atom": 5.1, "centre_eV": -1.93, "lower_mark_eV": -5.2, "upper_mark_eV": -0.3}}, "shares_within_0.3_eV_of_the_valence_band_top_percent": {"O 2p": 95, "Ca 3d": 3, "the rest": 1}, "shares_within_0.3_eV_of_the_conduction_band_bottom_percent": {"O 2p": 39, "Ca 3d": 15, "the rest": 46}, "shares_of_the_highest_filled_state_percent": {"O 2p": 97, "Ca 3d": 1, "the rest": 1}, "shares_of_the_lowest_empty_state_percent": {"O 2p": 35, "Ca 3d": 11, "the rest": 54}}, "structure": {"cell": {"a": 9.181, "c": 10.778}, "sites": [["Ca", "18f", 0.0391, 0.2689, 0.2072], ["Se", "3a", 0, 0, 0], ["Se", "3b", 0, 0, 0.5], ["O", "18f", 0.026, 0.1716, 0.9016], ["O", "18f", 0.0264, 0.1768, 0.4063]], "relaxed_in": "r²SCAN", "starting_structure": "a calculated one from the Alexandria database"}, "ground_state": {"method": "r²SCAN", "program": "our DFT code", "energy_above_hull_meV_per_atom": 28, "magnetic_order": "none"}, "notes_on_the_results": {"notes": ["The rest of the states lies in shells that aren't named, such as most elements' outer s, or in no orbital, as between the atoms. At the conduction-band bottom it is so large that the named shells are a poor description. Most metals' empty p shells aren't projected on, so their neighbours' counts and shares take in part of that weight.", "The remaining notes are on the crystal's structure and ground state.", "Another structure of this formula, one built by analogy with a form of Ca₃TeO₆, in space group P2_1/c, lies 18 meV per atom below the crystal."]}, "run_times": {"this_property": ["Our DFT code, r²SCAN single point with density of states, 2 runs (20 atoms, 4×4×4 k-mesh, 9×9×9 k-mesh for the density of states): 17 to 21 s each on 16 vCPUs (AMD EPYC).", "Of these, the runs added for the analysis of the shells (methods run: r²SCAN) used 5.6 vCPU-minutes.", "Of these, the runs added for the analysis of the band edges (methods run: r²SCAN) used 4.5 vCPU-minutes.", "A calculation may also rest on runs that weren't added for it."]}}